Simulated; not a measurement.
{"formula": "Cu2BeSnTe4", "space_group": "I-4", "property": "lattice thermal conductivity", "of": {"temperature_K": 600}, "method": {"name": "the phonons' Boltzmann equation with three-phonon, four-phonon and isotope scattering, and wave-like tunnelling between branches, on forces from r²SCAN+rVV10", "program": "The DFT code, phono3py 4.13 and FourPhonon 1.3, with our own scripts for the force constants", "known_error": "In our test of r²SCAN near 300 K on 44 crystals that are bonded in three dimensions, it lay typically 13% above single crystals' measured values and 50% above polycrystals', and one in ten was off by a factor of 2."}, "notes": ["The crystal is taken as perfectly ordered, and any mixing of its elements on one kind of site, as in a solid solution, would usually lower the conductivity, and greatly if their masses differ widely.", "The conductivity is a mean over directions, for the perfect lattice as it is at 0 K, whether or not that survives to this temperature.", "The force constants were fitted to the forces in 178 randomly displaced supercells, with Born charges found by perturbation theory with r²SCAN.", "The strongest bonds set the cubic forces' share, which says little of a loosely held atom.", "The carriers' medians are weighted by the heat that each mode carries, and that of the free path needn't be the product of the other two. These medians follow whichever modes still carry the heat, so more scattering can raise them.", "Branches are counted from the lowest at each wavevector.", "The phonons' mesh has 1,210 wavevectors, and a listed mode's share of the heat is that of all its equivalent wavevectors together. The modes nearest Γ also stand for the longer waves that the mesh misses, so their shares, and those of the lowest frequencies, depend on the mesh. The four-phonon rates are sampled at random, so the lifetime and share of a mode that is scattered mostly that way can be far off.", "Tunnelling between branches is in the conductivity, and is left out of the shares of the heat and of the medians.", "The grains' walls are taken to scatter every phonon. The values by axis within one grain have the bulk crystal's tunnelling.", "An element's sites are numbered in the order in which the structure lists them.", "Wavevectors q are in the reciprocal axes of the conventional cell.", "The values leave out spin–orbit coupling.", "The remaining notes are on the crystal's structure and ground state.", "The ground state's two gaps alone don't show whether spin–orbit coupling has inverted the bands.", "r²SCAN+rVV10 puts Cu's and Ag's filled d levels too high, so such a compound's gap is typically 0.6 to 1.1 eV too narrow, and can close.", "With spin–orbit coupling a gap in r²SCAN+rVV10 is usually too narrow, unless the bands are inverted, so it needn't be nearer the real one than the gap without."], "structure": {"cell": {"a": 5.992, "c": 11.874}, "sites": [["Cu", "2a", 0, 0, 0], ["Cu", "2c", 0, 0.5, 0.25], ["Be", "2b", 0, 0, 0.5], ["Sn", "2d", 0, 0.5, 0.75], ["Te", "8g", 0.2251, 0.259, 0.3866]], "relaxed_in": "r²SCAN+rVV10", "starting_structure": "a calculated one, made by putting other elements into a structure from the Materials Project or the Crystallography Open Database and relaxing it with the learned potential PET-OMat"}, "values": {"conductivity_W_per_m_K": 4.1, "conductivity_by_axis_W_per_m_K": {"a": 4.3, "b": 4.3, "c": 3.6}, "isotopically_pure_conductivity_W_per_m_K": 4.1, "conductivity_in_100_nm_grains_W_per_m_K": 2.4, "conductivity_by_axis_within_one_100_nm_grain_W_per_m_K": {"a": 2.5, "b": 2.5, "c": 2.0}, "frequency_below_which_heat_is_carried_in_100_nm_grains_cm-1": {"50%": 44, "90%": 81}, "percent_of_heat_by_the_lowest_three_branches_in_100_nm_grains": 67, "lattice_thermal_diffusivity_mm2_per_s": 2.7, "isochoric_heat_capacity_MJ_per_m3_K": 1.53, "heat_carriers": {"median_free_path_nm": 64, "median_speed_km_per_s": 1.9, "median_lifetime_ps": 26, "percent_of_heat_capacity_that_carries_half_the_heat": 0.9}, "frequency_below_which_heat_is_carried_cm-1": {"50%": 34, "90%": 72}, "percent_of_heat_by_frequency_cm-1": {"0 to 20": 24, "20 to 30": 17, "30 to 40": 18, "40 to 50": 17, "50 to 60": 7, "60 to 70": 5, "70 to 80": 5, "80 to 90": 2, "over 90": 5}, "percent_of_heat_by_branch": {"1": 33, "2": 26, "3": 21, "4": 2, "5": 3, "6": 4, "7 to 24": 10}, "modes_that_carry_the_most_heat": [{"branch": 3, "at": "q = (1/11, 0, 0)", "equivalent_wavevectors": 4, "frequency_cm-1": 19, "speed_km_per_s": 3.6, "lifetime_ps": 120, "percent_of_heat": 4.5}, {"branch": 1, "at": "q = (1/11, 0, 0)", "equivalent_wavevectors": 4, "frequency_cm-1": 12, "speed_km_per_s": 2.4, "lifetime_ps": 200, "percent_of_heat": 3.2}, {"branch": 3, "at": "q = (1/11, 0, 1/5)", "equivalent_wavevectors": 8, "frequency_cm-1": 30, "speed_km_per_s": 3.8, "lifetime_ps": 34, "percent_of_heat": 2.6}, {"branch": 2, "at": "q = (1/11, 0, 0)", "equivalent_wavevectors": 4, "frequency_cm-1": 12, "speed_km_per_s": 2.4, "lifetime_ps": 140, "percent_of_heat": 2.2}, {"branch": 2, "at": "q = (1/11, 0, 1/5)", "equivalent_wavevectors": 8, "frequency_cm-1": 18, "speed_km_per_s": 2.4, "lifetime_ps": 73, "percent_of_heat": 2.1}, {"branch": 3, "at": "q = (0, 0, 1/5)", "equivalent_wavevectors": 2, "frequency_cm-1": 21, "speed_km_per_s": 3.6, "lifetime_ps": 98, "percent_of_heat": 2.1}, {"branch": 1, "at": "q = (1/11, 0, 1/5)", "equivalent_wavevectors": 8, "frequency_cm-1": 13, "speed_km_per_s": 1.7, "lifetime_ps": 140, "percent_of_heat": 2.0}, {"branch": 2, "at": "q = (0, 0, 1/5)", "equivalent_wavevectors": 2, "frequency_cm-1": 13, "speed_km_per_s": 2.3, "lifetime_ps": 220, "percent_of_heat": 2.0}], "heat_capacity_weighted_anharmonic_linewidth_percent_of_frequency": 3.2, "that_linewidth_without_four_phonon_scattering_percent": 1.0, "cubic_forces_at_classical_thermal_displacements_percent_of_harmonic": 29, "four_phonon_percent_of_heat_carrying_phonons_scattering": 24, "tunnelling_percent_of_conductivity": 2}, "ground_state": {"method": "r²SCAN+rVV10", "program": "dft", "energy_above_hull_meV_per_atom": 15, "magnetic_order": "none"}, "notes_on_the_results": {"notes": ["The conductivity would be 36% higher without four-phonon scattering, and 1% lower in the relaxation-time approximation.", "Our own correction for the longest sound waves, which phono3py's mesh samples poorly, gives 12% of the conductivity.", "Tunnelling isn't calculated again for the mean values without four-phonon scattering, with one isotope of each element and in grains, but is held at 0.10 W/(m K).", "By the fitted force constants, the lowest optical mode at Γ is 58 cm⁻¹, moving the atoms mostly perpendicular to c, with 57% of its kinetic energy on Te, 29% on Cu (20% on Cu1) and 14% on Sn; and the lowest mode of the waves that double the cell, at q = (1/2, 1/2, 0), is 43 cm⁻¹, moving the atoms mostly perpendicular to c, with 56% of its kinetic energy on Te, 28% on Sn and 16% on Cu (14% on Cu2).", "A separate calculation of its harmonic spectrum, by frozen waves, found no imaginary mode at its own wavevectors."]}, "run_times": {"this_property": ["Drawing of randomly displaced supercells: 2 s on 4 vCPUs (AMD EPYC).", "r²SCAN+rVV10 single point, 55 runs: from 29 s (32 atoms, 16 k-points) to 3.2 min (32 atoms, 36 k-points) on 4 vCPUs, summing to 83 min.", "r²SCAN+rVV10 single point, 112 runs: from 12 s (32 atoms, 16 k-points) to 74 s (32 atoms, 32 k-points) on 16 vCPUs, summing to 47 min.", "r²SCAN+rVV10 single point, 15 runs: from 3 s (40 atoms, 16 k-points) to 4 s (40 atoms, 24 k-points) on one H100 GPU, summing to 53 s.", "r²SCAN DFPT permittivity and Born charges with their ground state (8 atoms, 200 k-points, further k-points of its own for the field's response): 9.4 min on 4 vCPUs (Intel Xeon Platinum 8488C).", "phono3py and FourPhonon, phonon Boltzmann transport with three-phonon scattering and randomly sampled four-phonon processes, after a fit of force constants to given forces (8 atoms, 1,210 three-phonon q-points): 4.2 min on 16 vCPUs (AMD EPYC).", "Together these used 20 vCPU-hours and 53 s of an H100."]}}